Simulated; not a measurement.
{"formula": "Hf2ON2", "space_group": "P1", "property": "relaxed structure and formation energy", "method": {"name": "r²SCAN", "program": "dft", "known_error": "On compounds other than oxides and halides in our tests, it missed measured formation enthalpies by 0.06 eV per atom and volumes by 1.6% on average. Its competing phases and elements may have used any of our builds. Put on one zero, their energies agreed within 0.13 meV per atom in nine of ten, but about one magnetic run in fifty ended in another state."}, "notes": ["A learned potential took the relaxation's first steps, and DFT finished it. No distortion of lower symmetry was looked for, except any that an order of spins or orbitals brings, so the crystal may be unstable against one.", "The values with spin–orbit coupling rest on a further run, with no atom moved. All the others leave it out.", "The hull is built from a list of measured and predicted phases of these elements, in the same method. Most of those were relaxed by a learned potential and then loosely by DFT, which in a few left the potential's cell as it was.", "In our tests the cohesive energies of 22 transition metals missed by 0.4 eV per atom on average, and a compound carries its elements' errors in proportion.", "A label such as Hf1 counts that element's sites, in the structure's order.", "The formation energy is relative to hcp Hf, O₂ molecules and N₂ molecules.", "The gap in r²SCAN is typically 20 to 30% too narrow, by our tests."], "structure": {"cell": {"a": 8.701, "b": 8.704, "c": 8.708, "alpha": 109.4, "beta": 109.61, "gamma": 109.39}, "sites": [["Hf", "1a", 0, 0, 0], ["Hf", "1a", 0.0002, 0.494, 0.4993], ["Hf", "1a", 0.0345, 0.2881, 0.8212], ["Hf", "1a", 0.2216, 0.2517, 0.5469], ["Hf", "1a", 0.2441, 0.0434, 0.7881], ["Hf", "1a", 0.2506, 0.5458, 0.2971], ["Hf", "1a", 0.2866, 0.8199, 0.0444], ["Hf", "1a", 0.4689, 0.7771, 0.7445], ["Hf", "1a", 0.4992, 0.0698, 0.5712], ["Hf", "1a", 0.4995, 0.5714, 0.0774], ["Hf", "1a", 0.528, 0.2713, 0.3159], ["Hf", "1a", 0.7201, 0.759, 0.5461], ["Hf", "1a", 0.7373, 0.5225, 0.7868], ["Hf", "1a", 0.7524, 0.0432, 0.3021], ["Hf", "1a", 0.784, 0.328, 0.0431], ["Hf", "1a", 0.961, 0.7828, 0.26], ["O", "1a", 0.015, 0.2602, 0.0701], ["O", "1a", 0.0249, 0.7662, 0.0313], ["O", "1a", 0.2041, 0.7599, 0.7583], ["O", "1a", 0.4802, 0.4883, 0.2787], ["O", "1a", 0.5179, 0.7951, 0.014], ["O", "1a", 0.5196, 0.0628, 0.8367], ["O", "1a", 0.8026, 0.5532, 0.5655], ["O", "1a", 0.9862, 0.0443, 0.2508], ["N", "1a", 0.0223, 0.5778, 0.297], ["N", "1a", 0.2146, 0.9884, 0.5176], ["N", "1a", 0.2381, 0.5702, 0.0533], ["N", "1a", 0.262, 0.5026, 0.5294], ["N", "1a", 0.2814, 0.0784, 0.0617], ["N", "1a", 0.3012, 0.3086, 0.827], ["N", "1a", 0.4801, 0.3105, 0.5484], ["N", "1a", 0.4905, 0.8065, 0.5173], ["N", "1a", 0.5101, 0.0176, 0.3211], ["N", "1a", 0.7026, 0.5232, 0.0144], ["N", "1a", 0.7174, 0.7723, 0.8064], ["N", "1a", 0.7371, 0.2601, 0.2428], ["N", "1a", 0.7603, 0.8073, 0.334], ["N", "1a", 0.7829, 0.2935, 0.7826], ["N", "1a", 0.9773, 0.0034, 0.747], ["N", "1a", 0.9768, 0.2714, 0.5607]], "relaxed_in": "r²SCAN", "before_relaxation": {"source": "a calculated one from the Materials Project", "space_group": "P1", "cell": {"a": 8.671, "b": 8.673, "c": 8.677, "alpha": 109.4, "beta": 109.6, "gamma": 109.39}, "sites": [["Hf", "1a", 0, 0, 0], ["Hf", "1a", 0.0001, 0.494, 0.4992], ["Hf", "1a", 0.0348, 0.288, 0.8215], ["Hf", "1a", 0.2211, 0.2515, 0.547], ["Hf", "1a", 0.2444, 0.0433, 0.7884], ["Hf", "1a", 0.2505, 0.5455, 0.297], ["Hf", "1a", 0.2868, 0.8204, 0.0446], ["Hf", "1a", 0.4684, 0.7774, 0.7446], ["Hf", "1a", 0.4993, 0.0702, 0.5716], ["Hf", "1a", 0.4994, 0.5717, 0.0777], ["Hf", "1a", 0.5286, 0.2719, 0.3166], ["Hf", "1a", 0.7195, 0.7587, 0.5461], ["Hf", "1a", 0.7375, 0.523, 0.7871], ["Hf", "1a", 0.7524, 0.0431, 0.3018], ["Hf", "1a", 0.7843, 0.3281, 0.043], ["Hf", "1a", 0.9608, 0.7829, 0.2597], ["O", "1a", 0.015, 0.2601, 0.0695], ["O", "1a", 0.0247, 0.7663, 0.0307], ["O", "1a", 0.2044, 0.7602, 0.7583], ["O", "1a", 0.4802, 0.4886, 0.2792], ["O", "1a", 0.5177, 0.7956, 0.0142], ["O", "1a", 0.5198, 0.0633, 0.8366], ["O", "1a", 0.8021, 0.5527, 0.5652], ["O", "1a", 0.986, 0.044, 0.2506], ["N", "1a", 0.0222, 0.5778, 0.2968], ["N", "1a", 0.2144, 0.9885, 0.5176], ["N", "1a", 0.2384, 0.5706, 0.0536], ["N", "1a", 0.2616, 0.5024, 0.5292], ["N", "1a", 0.2817, 0.0786, 0.062], ["N", "1a", 0.301, 0.3087, 0.8274], ["N", "1a", 0.48, 0.3106, 0.5487], ["N", "1a", 0.49, 0.8066, 0.5174], ["N", "1a", 0.5104, 0.0181, 0.3215], ["N", "1a", 0.7026, 0.5237, 0.0147], ["N", "1a", 0.7171, 0.7725, 0.8062], ["N", "1a", 0.7374, 0.2603, 0.2428], ["N", "1a", 0.76, 0.8073, 0.334], ["N", "1a", 0.7832, 0.2941, 0.7828], ["N", "1a", 0.9774, 0.003, 0.747], ["N", "1a", 0.9768, 0.2713, 0.5606]]}}, "values": {"formation_energy_eV_per_atom": -2.467, "energy_above_hull_meV_per_atom": 0, "cohesive_energy_eV_per_atom": 7.5, "band_gap_eV": 2.29, "gap_is_direct": false, "least_direct_gap_eV": 2.47, "density_g_per_cm3": 10.49, "volume_Å3_per_atom": 12.69, "magnetic_order": "none", "formation_energy_with_spin_orbit_eV_per_atom": -2.463, "band_gap_with_spin_orbit_eV": 2.28, "least_direct_gap_with_spin_orbit_eV": 2.47, "dimensions_of_bonding": 3, "is_polar": true, "nearest_neighbours_Å": {"Hf–N": 2.06, "Hf–O": 2.09}, "neighbours": {"Hf1 and Hf7": "3 O at 2.09 to 2.21 Å and 3 N at 2.10 to 2.22 Å", "Hf2, Hf10, Hf12 and Hf15": "4 N at 2.08 to 2.24 Å and 2 O at 2.14 to 2.27 Å", "Hf3, Hf4 and Hf9": "5 N at 2.10 to 2.25 Å and 1 O at 2.24 to 2.31 Å", "Hf5, Hf6, Hf11, Hf13, Hf14 and Hf16": "4 N at 2.07 to 2.22 Å and 2 O at 2.16 to 2.35 Å", "Hf8": "3 N (1 at 2.06, 1 at 2.09 and 1 at 2.14 Å) and 3 O (2 at 2.18 and 1 at 2.30 Å)", "O1, O2, O4, O5, O6 and O8": "4 Hf at 2.09 to 2.31 Å", "O3 and O7": "4 Hf at 2.15 to 2.35 Å", "N1, N4, N5, N6, N7, N8, N9, N10, N14, N15 and N16": "4 Hf at 2.07 to 2.25 Å", "N2, N3, N11, N12 and N13": "4 Hf at 2.06 to 2.24 Å"}, "shortest_distances_of_other_pairs_Å": {"Hf–Hf": 3.18}, "lowest_mixture_of_other_formulas": [{"formula": "Hf3O3N2", "space_group": "Cmc2_1", "share_of_atoms": 0.533, "formation_energy_eV_per_atom": -2.988, "structure_is_from": "our own calculations"}, {"formula": "Hf3N4", "space_group": "Pnma", "share_of_atoms": 0.467, "formation_energy_eV_per_atom": -1.873, "structure_is_from": "the Materials Project"}], "energy_above_that_mixture_meV_per_atom": 0}, "notes_on_the_results": {"notes": ["Through its 1 to 3 O and 3 to 5 N, each Hf shares edges with 6 Hf, and corners with 6 Hf (Hf–N/O–Hf 121 to 130°).", "Another structure of this formula, one from the Materials Project in space group P1 too, lies 3 meV per atom below the crystal, which counts as a tie, and has nearly the same volume.", "No moments survive from a start with parallel spins.", "The band gap is indirect, from a point near k = (0.28, 0.42, −0.4) to Γ. The least direct gap lies at Γ. Here k is in the reciprocal axes of the conventional cell."]}, "run_times": {"relaxation_and_ground_state": ["The learned potential PET-MAD, first guess at the structure, which DFT may not use (40 atoms): 16 s on 4 vCPUs (AMD EPYC).", "r²SCAN single point, 3 runs (40 atoms): from 20 s (18 k-points) to 2.5 min (96 k-points) on 16 vCPUs (AMD EPYC), summing to 3.7 min.", "r²SCAN relaxation (40 atoms, 3×3×3 k-mesh, 5 steps): 51 s on 16 vCPUs (AMD EPYC).", "r²SCAN single point with band energies, 2 runs (40 atoms, 3×3×3 k-mesh): 55 s (bands at 25 k-points) and 2.2 min (bands at 127 k-points) on 16 vCPUs (AMD EPYC).", "r²SCAN+SOC single point with band energies (40 atoms, 18 k-points, bands at 13 k-points): 3.1 min on 16 vCPUs (AMD EPYC).", "Together these used 2.9 vCPU-hours."]}}